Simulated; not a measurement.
{"formula": "Rb2SrCuF6", "space_group": "I4/mmm", "property": "relaxed structure and formation energy", "method": {"name": "r²SCAN", "program": "dft", "known_error": "On oxides and halides in our tests, it missed measured formation enthalpies by 0.07 eV per atom and volumes by 1% on average. Its competing phases and elements may have used any of our builds. Put on one zero, their energies agreed within 0.13 meV per atom in nine of ten, but about one magnetic run in fifty ended in another state."}, "notes": ["A learned potential took the relaxation's first steps, and DFT finished it. No distortion of lower symmetry was looked for, except any that an order of spins or orbitals brings, so the crystal may be unstable against one.", "The hull is built from a list of measured and predicted phases of these elements, in the same method. Most of those were relaxed by a learned potential and then loosely by DFT, which in a few left the potential's cell as it was.", "In our tests the cohesive energies of 22 transition metals missed by 0.4 eV per atom on average, and a compound carries its elements' errors in proportion.", "A label such as F1 counts that element's sites, in the structure's order.", "The formation energy is relative to bcc Rb, fcc Sr (ferromagnetic in r²SCAN, unlike the real metal; the moments lower that metal by about 8 meV per Sr atom), fcc Cu and F₂ molecules.", "Our list of phases has no other structure of this formula, so none was compared.", "Its gap is called direct or indirect in the zone of the magnetic cell, which is twice as large as the crystal's primitive cell and folds its bands.", "r²SCAN can choose the wrong magnetic order, or give one to a crystal that really has none."], "caution": "Some of these results are doubtful; see the notes after them.", "values": {"formation_energy_eV_per_atom": -2.987, "energy_above_hull_meV_per_atom": 68, "cohesive_energy_eV_per_atom": 4.23, "band_gap_eV": 1.26, "gap_is_direct": true, "least_direct_gap_eV": 1.26, "density_g_per_cm3": 4.29, "volume_Å3_per_atom": 16.89, "magnetic_order": "antiferromagnetic", "kind_of_order_is_decided_in_this_method": false, "net_moment_μB_per_formula_unit": 0.0, "dimensions_of_bonding": 3, "is_polar": false, "nearest_neighbours_Å": {"Cu–F": 1.89, "Sr–F": 2.35, "Rb–F": 3.08}, "neighbours": {"Rb": "12 F (8 at 3.08 and 4 at 3.16 Å) [RbF₁₂ cuboctahedron]", "Sr": "6 F (4 at 2.35 and 2 at 2.37 Å) [SrF₆ octahedron]", "Cu": "6 F (2 at 1.89 and 4 at 2.10 Å) [CuF₆ octahedron, uneven bonds]", "F1": "1 Cu at 1.89 Å, 1 Sr at 2.37 Å and 4 Rb at 3.16 Å", "F2": "1 Cu at 2.10 Å, 1 Sr at 2.35 Å and 4 Rb at 3.08 Å"}, "shortest_distances_of_other_pairs_Å": {"Rb–Sr": 3.8, "Rb–Cu": 3.8}, "lowest_mixture_of_other_formulas": [{"formula": "Rb2CuF4", "space_group": "Cmce", "share_of_atoms": 0.7, "formation_energy_eV_per_atom": -2.547, "structure_is_by_analogy": true}, {"formula": "SrF2", "space_group": "Fm-3m", "share_of_atoms": 0.3, "formation_energy_eV_per_atom": -4.24, "structure_is_from": "the Materials Project"}], "energy_above_that_mixture_meV_per_atom": 68}, "structure": {"cell": {"a": 6.297, "c": 8.52}, "sites": [["Rb", "4d", 0, 0.5, 0.25], ["Sr", "2a", 0, 0, 0], ["Cu", "2b", 0, 0, 0.5], ["F", "4e", 0, 0, 0.2783], ["F", "8h", 0.2642, 0.2642, 0]], "relaxed_in": "r²SCAN", "before_relaxation": {"source": "a calculated one from the Alexandria database", "space_group": "I4/mmm", "cell": {"a": 6.37, "c": 8.694}, "sites": [["Rb", "4d", 0, 0.5, 0.25], ["Sr", "2a", 0, 0, 0], ["Cu", "2b", 0, 0, 0.5], ["F", "4e", 0, 0, 0.2753], ["F", "8h", 0.2642, 0.2642, 0]]}}, "notes_on_the_results": {"notes": ["The lowest orders that were compared lie within 1 meV per magnetic atom of each other, so in this method the crystal would order only below about 10 K, if at all, unless other pairs of spins couple more strongly.", "Through its 6 F, Sr shares corners with 6 Cu. Through its 6 F, Cu shares corners with 6 Sr. That count leaves out Rb.", "The magnetic order is undecided, since the lowest states are too close to rank with confidence.", "The gap depends on the order: in r²SCAN and on the same k-points, another state, with a net moment of 1.0 μB per formula unit, has a gap that is 0.17 eV narrower.", "Without a U, the gap in r²SCAN of a compound with moments on an open d shell can be several times too narrow."]}, "run_times": {"relaxation_and_ground_state": ["The learned potential PET-MAD, first guess at the structure, which DFT may not use (10 atoms): 10 s on 4 vCPUs (AMD EPYC).", "r²SCAN single point, 8 runs: from 8 s (10 atoms, 75 k-points, light settings) to 22 s (10 atoms, 6×6×6 k-mesh, spin-polarised) on 4 vCPUs (Intel Xeon), summing to 2.0 min.", "r²SCAN single point (20 atoms, 108 k-points, spin-polarised): 16 s on 16 vCPUs (Intel Xeon).", "r²SCAN relaxation (10 atoms, 75 k-points, spin-polarised, 5 steps): 18 s on 4 vCPUs (Intel Xeon).", "r²SCAN single point with band energies, 2 runs (20 atoms, 108 k-points, spin-polarised): 19 s (bands at 49 k-points) and 27 s (bands at 78 k-points) on 16 vCPUs (Intel Xeon).", "Together these used 26 vCPU-minutes."]}}